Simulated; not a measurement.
{"material": "amorphous La₄₀Ta₃₆Nb₂₄ oxide", "family": "optical oxide films and glasses", "design": {"base": "Ta", "second": "Nb", "second_percent": 24, "third": "La", "third_percent": 40, "fourth": null, "fourth_percent": 0}, "nominal_atomic_percent": {"La": 12.9, "Nb": 7.74, "O": 67.74, "Ta": 11.61}, "method": "One cell of this glass, which learned potentials quenched from the melt and DFT then relaxed. One cell's values scatter about the glass's. Springs kept the hot anions from pairing. So fast a quench leaves more disorder than a real glass has, and the composition may really crystallise or unmix. VASP then calculated the cells in r²SCAN+rVV10 at one k-point, without spin. A cell counts as relaxed if no force is over 0.15 eV/Å. A learned potential proposes how the ions follow a strain or a field, and directions in which it slides are pinned. That can leave one cell's modulus a fifth too high. The moduli are Voigt's averages, an upper bound. Neighbours are counted within 1.32 times the cation's usual distance to its three nearest anions, and their means are over the cations. The mean bond length averages each kind of bond's median. The formation energy is from the elements' crystals and molecules, whose runs had their own cutoff and k-meshes, with no correction. The electrons' responses are plain r²SCAN's. The spectrum is of independent electrons on a finer mesh, with the empty bands raised by HSE06's shift. Tauc's line is fitted where α is 30,000 to 200,000 per cm, and no gap is given where it ends well below the cells' lowest transitions. The index is at 633 nm, from ε∞ in a finite field, with that spectrum's dispersion.", "check_against_measurements": {"summary": "Against measurements on dense films and bulk glasses of oxides and oxynitrides, this method's mean error, and its root-mean-square error in a change, were: density 1% low and 5% (45 cases); Young's modulus 18% low and 21% (29 cases); index 1% high and 3% (34 cases); dielectric constant κ 3% low and 37% (76 cases); Tauc gap 13% low and 23% (31 cases, and 1 with no value). Over amorphous materials of all sorts, they were 1% high and 2% for 50 bond lengths, and 1% high and 13% for 53 coordination numbers. No formation energy or thermal conductivity was compared.", "properties": {"density": {"bar": "met", "least_change_taken_as_resolved": "12%"}, "Young's modulus": {"bar": "missed, with an error in a change of 21% (23% among films), against a bar of 11% and 64% for predicting no change", "least_change_taken_as_resolved": "26%"}, "refractive index": {"bar": "missed, with an error in a change of 4.1% among films, against a bar of 3.5% and 19% for predicting no change", "least_change_taken_as_resolved": "7%"}, "dielectric constant κ": {"bar": "missed, with an error in a change of 37% (45% among films), against a bar of 15% and 90% for predicting no change", "least_change_taken_as_resolved": "57%"}, "Tauc gap": {"bar": "missed, with an error in a change of 23%, against a bar of 9% and 39% for predicting no change", "least_change_taken_as_resolved": "26%"}, "mean bond length": {"bar": "missed, with an error in a change of 2.7% among films, against a bar of 2% and 22% for predicting no change", "least_change_taken_as_resolved": "4%"}, "mean coordination number": {"bar": "missed, with an error in a change of 13% (15% among films), against a bar of 10% and 69% for predicting no change", "least_change_taken_as_resolved": "17%"}}}, "known_limit": "In the comparison with measurements, five of nine films with much La or Zr had a calculated κ of 1.6 to 1.8 times the measured one, though two of LaLuO₃ had a third too little. So a rise in κ that comes from adding either may not be real.", "atoms_in_the_cell": {"La": 13, "Nb": 7, "O": 67, "Ta": 12}, "density_g_per_cm3": 6.719, "youngs_modulus_gpa": 77.8, "mean_coordination": 6.656, "mean_bond_length_angstrom": 2.238, "formation_energy_ev_per_atom": -3.335, "static_dielectric_constant": 22.346, "refractive_index": 2.113, "tauc_gap_ev": 4.685, "bulk_modulus_gpa": 93.339, "shear_modulus_gpa": 28.58, "electronic_dielectric_constant": 4.297, "hse06_gap_between_levels_at_gamma_ev": 4.572, "failures": [], "structure_from_the_learned_potential": {"cubic_cell_side_angstrom": 11.25, "positions_angstrom": {"La": [[10.936, 6.808, 8.473], [9.223, 1.152, 7.036], [5.899, 3.052, 8.127], [4.999, 5.253, 2.302], [3.431, 2.215, 0.737], [2.644, 9.737, 10.38], [8.804, 6.445, 2.911], [5.44, 7.236, 8.645], [2.087, 4.124, 7.799], [0.035, 9.506, 3.881], [10.14, 1.422, 0.624], [0.57, 2.745, 3.828], [2.694, 0.241, 6.853]], "Nb": [[5.744, 0.52, 5.024], [8.847, 0.624, 3.618], [8.056, 5.34, 10.872], [6.131, 6.038, 5.604], [2.831, 8.125, 6.164], [9.225, 4.557, 6.278], [5.94, 10.963, 9.237]], "O": [[9.739, 5.535, 0.964], [5.525, 1.721, 10.435], [11.077, 2.909, 10.075], [9.824, 8.888, 8.36], [4.251, 0.233, 3.868], [10.196, 5.449, 4.593], [3.953, 3.214, 6.86], [9.321, 9.983, 11.026], [10.074, 0.604, 9.208], [1.702, 6.711, 6.881], [6.442, 10.186, 10.977], [4.08, 11.132, 9.121], [7.133, 10.781, 2.873], [7.008, 7.609, 6.318], [0.856, 1.873, 7.506], [6.682, 4.086, 10.188], [7.379, 6.755, 9.955], [8.737, 10.114, 6.477], [8.668, 3.276, 0.191], [3.683, 7.621, 10.416], [3.488, 11.069, 1.07], [2.477, 2.223, 9.724], [5.384, 2.425, 4.635], [3.018, 8.998, 7.75], [4.686, 5.051, 4.668], [5.954, 5.294, 7.281], [5.072, 0.638, 6.693], [2.4, 9.759, 5.168], [9.492, 2.143, 2.854], [3.205, 3.341, 2.979], [11.143, 4.986, 6.904], [0.758, 0.209, 10.948], [6.168, 9.416, 8.361], [3.712, 5.429, 9.095], [8.204, 3.431, 7.382], [7.624, 1.07, 5.068], [1.232, 5.2, 9.786], [7.689, 5.074, 5.04], [3.251, 6.626, 1.597], [9.568, 10.682, 2.252], [1.072, 6.066, 0.639], [10.047, 2.984, 5.563], [6.298, 6.992, 3.702], [2.396, 1.881, 5.127], [7.512, 8.499, 1.786], [1.503, 0.267, 3.014], [10.275, 0.31, 4.736], [4.471, 7.338, 6.077], [1.834, 7.335, 4.402], [7.137, 0.94, 8.451], [5.735, 2.973, 1.623], [9.062, 6.404, 7.108], [1.066, 10.736, 8.589], [10.94, 7.628, 2.547], [10.768, 7.908, 5.768], [9.782, 5.238, 9.824], [7.183, 5.568, 1.3], [6.052, 9.841, 5.064], [1.917, 4.435, 5.376], [4.698, 9.112, 2.779], [1.032, 5.316, 3.266], [0.385, 3.307, 1.276], [1.944, 8.924, 2.329], [8.569, 8.475, 4.303], [7.773, 0.92, 0.76], [3.773, 4.478, 0.298], [0.566, 8.589, 10.156]], "Ta": [[0.811, 1.444, 9.343], [7.859, 10.17, 0.982], [6.375, 8.905, 3.467], [6.854, 2.545, 0.248], [3.045, 10.468, 2.771], [2.889, 5.92, 10.758], [3.706, 3.251, 4.844], [8.848, 8.319, 6.197], [11.102, 4.614, 11.231], [10.662, 9.973, 9.584], [1.49, 6.929, 2.377], [0.687, 5.925, 5.218]]}}, "structure_relaxed_by_dft": {"cubic_cell_side_angstrom": 11.21, "positions_angstrom": {"La": [[10.963, 6.743, 8.365], [9.278, 1.172, 7.075], [5.88, 3.084, 8.101], [4.958, 5.243, 2.189], [3.343, 2.134, 0.615], [2.631, 9.718, 10.663], [8.746, 6.396, 2.847], [5.328, 7.301, 8.508], [2.089, 4.044, 7.689], [11.132, 9.494, 3.84], [10.114, 1.442, 0.624], [0.553, 2.655, 3.805], [2.665, 0.164, 6.844]], "Nb": [[5.73, 0.478, 5.278], [8.75, 0.703, 3.638], [7.996, 5.386, 10.742], [6.092, 5.994, 5.509], [2.802, 8.064, 6.022], [9.182, 4.523, 6.214], [5.91, 10.968, 9.166]], "O": [[9.656, 5.629, 0.847], [5.488, 1.745, 10.353], [11.066, 2.921, 9.976], [9.755, 8.762, 8.319], [4.077, 11.209, 4.434], [10.153, 5.359, 4.496], [4.002, 3.264, 6.751], [9.31, 9.866, 11.055], [10.126, 0.55, 9.386], [1.742, 6.663, 6.799], [6.439, 10.176, 10.893], [4.018, 10.966, 9.308], [7.074, 10.753, 2.877], [7.004, 7.571, 6.249], [0.753, 1.671, 7.458], [6.65, 4.097, 10.115], [7.267, 6.788, 9.856], [8.892, 10.075, 6.418], [8.663, 3.293, 0.153], [3.601, 7.62, 10.255], [3.646, 11.09, 1.373], [2.552, 2.31, 9.435], [5.316, 2.238, 4.57], [3.092, 8.993, 7.562], [4.714, 4.939, 4.548], [5.913, 5.321, 7.213], [5.102, 0.665, 6.996], [2.138, 9.693, 5.122], [9.342, 2.221, 2.847], [3.144, 3.198, 2.912], [11.123, 4.951, 6.802], [1.187, 0.62, 11.144], [6.211, 9.441, 8.275], [3.694, 5.384, 8.991], [8.189, 3.433, 7.362], [7.597, 1.085, 5.173], [1.203, 5.188, 9.676], [7.648, 4.996, 4.984], [3.227, 6.671, 1.461], [9.502, 10.719, 2.254], [1.044, 6.022, 0.584], [10.027, 2.943, 5.563], [6.306, 6.94, 3.647], [2.34, 1.894, 5.194], [7.417, 8.486, 1.798], [1.453, 0.321, 3.075], [10.237, 0.402, 4.684], [4.465, 7.298, 5.878], [1.848, 7.287, 4.29], [7.218, 0.975, 8.496], [5.722, 2.988, 1.604], [9.034, 6.35, 7.048], [1.09, 10.626, 8.814], [10.877, 7.628, 2.461], [10.745, 7.787, 5.696], [9.705, 5.225, 9.686], [7.115, 5.56, 1.234], [6.207, 9.836, 5.161], [1.948, 4.419, 5.262], [4.644, 9.081, 3.023], [1.024, 5.313, 3.168], [0.285, 3.344, 1.269], [1.94, 8.964, 2.27], [8.558, 8.434, 4.261], [7.738, 0.936, 0.746], [3.689, 4.436, 0.257], [0.523, 8.508, 10.238]], "Ta": [[0.879, 1.424, 9.354], [7.803, 10.158, 0.991], [6.396, 8.882, 3.528], [6.831, 2.56, 0.221], [3.0, 10.446, 2.995], [2.848, 5.891, 10.641], [3.686, 3.197, 4.763], [8.836, 8.26, 6.172], [11.006, 4.607, 11.132], [10.565, 9.816, 9.577], [1.463, 6.94, 2.293], [0.682, 5.874, 5.11]]}}, "run_times": ["melt and quench on the learned potential PET-MAD-S 1.6 (with VASP's single points, to correct its pressure), 6 runs (99 to 100 atoms): 4,170 to 5,078 s each on 4 vCPUs (Intel Xeon).", "r²SCAN+rVV10 relaxation in VASP, 6 runs (99 to 100 atoms): 1,558 to 4,503 s each on 16 vCPUs (AMD EPYC).", "r²SCAN response to a field in VASP, 4 runs (99 to 100 atoms): 3,060 to 4,187 s each on 16 vCPUs (AMD EPYC, Intel Xeon).", "r²SCAN+rVV10 force constants in VASP, 4 runs (99 to 100 atoms): 716 to 1,283 s each on 16 vCPUs (AMD EPYC, Intel Xeon).", "r²SCAN+rVV10 elastic constants in VASP, 6 runs (99 to 100 atoms): 1,280 to 1,874 s each on 16 vCPUs (AMD EPYC, Intel Xeon).", "HSE06 levels in VASP, 4 runs (99 to 100 atoms): 424 to 505 s each on 16 vCPUs (AMD EPYC).", "r²SCAN optical spectrum in VASP, 4 runs (99 to 100 atoms): 866 to 1,500 s each on 16 vCPUs (AMD EPYC, Intel Xeon)."]}